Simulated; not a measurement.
{"formula": "Mo5Ge3", "space_group": "I4/mcm", "property": "electric field gradients and quadrupole couplings", "method": {"name": "r²SCAN", "program": "dft", "known_error": "In our tests on 74 crystals, 83 quadrupole couplings of various elements lay typically 10% from the measured ones, and within 25% four times in five, though small ones can be far off."}, "notes": ["The gradients are for atoms at rest. Vzz is the tensor's principal value of largest size. A coupling is the size of eQVzz/h, for the isotope's tabulated quadrupole moment Q (Stone, IAEA, INDC(NDS)-0833, 2021). A site's number counts its element's sites in the structure's order."], "caution": "Some of these results are doubtful; see the notes after them.", "values": {"sites": {"Mo1": {"Vzz_1e21_V_per_m2": 1.07, "asymmetry": 0.0, "isotope": "95Mo", "quadrupole_coupling_size_MHz": 0.568, "highest_NQR_line_MHz": 0.17}, "Mo2": {"Vzz_1e21_V_per_m2": 3.5, "asymmetry": 0.59, "isotope": "95Mo", "quadrupole_coupling_size_MHz": 1.86, "highest_NQR_line_MHz": 0.528}, "Ge1": {"Vzz_1e21_V_per_m2": 9.43, "asymmetry": 0.0, "Vzz_axis": "along c (towards a neighbouring Ge)", "isotope": "73Ge", "quadrupole_coupling_size_MHz": 44.7, "highest_NQR_line_MHz": 7.45}, "Ge2": {"Vzz_1e21_V_per_m2": 9.42, "asymmetry": 0.3, "Vzz_axis": "along c", "isotope": "73Ge", "quadrupole_coupling_size_MHz": 44.7, "highest_NQR_line_MHz": 7.39}}}, "structure": {"cell": {"a": 9.848, "c": 4.957}, "sites": [["Mo", "4b", 0, 0.5, 0.25], ["Mo", "16k", 0.0775, 0.2299, 0], ["Ge", "4a", 0, 0, 0.25], ["Ge", "8h", 0.1679, 0.6679, 0]], "relaxed_in": "r²SCAN", "starting_structure": "a calculated one from the Materials Project"}, "ground_state": {"method": "r²SCAN", "program": "dft", "energy_above_hull_meV_per_atom": 47, "magnetic_order": "none"}, "notes_on_the_results": {"notes": ["By Löwdin's projections, Ge1's p orbital along the axis of Vzz holds 0.84 electrons, and the two across it 1.06 each on average; Ge2's p orbital along the axis of Vzz holds 0.92 electrons, and the two across it 1.01 each on average. These counts move charge from anions to cations, so they compare only between sites with like neighbours, and to about 0.03 electron. They can explain a change of tens of percent in a gradient, but no smaller one.", "At Mo1 and Mo2, a coarser mesh of k-points may change the gradient by up to a quarter, or by 0.04 × 10²¹ V/m² where it is small."]}, "run_times": {"this_property": ["r²SCAN single point with electric field gradients (16 atoms, 1,029 k-points): 12 s on 16 vCPUs (AMD EPYC).", "r²SCAN single point with electric field gradients (16 atoms, 360 k-points): 16 s on 4 vCPUs (AMD EPYC).", "r²SCAN single point (16 atoms, 360 k-points): 27 s on 4 vCPUs (AMD EPYC).", "Together these used 6.1 vCPU-minutes."]}}